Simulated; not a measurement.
{"formula": "VRhPd", "space_group": "Cmcm", "property": "plasma frequency and Fermi velocity", "method": {"name": "r²SCAN", "program": "The DFT code and BoltzTraP2 26.3.1", "known_error": "In our tests on 28 metals, its plasma frequencies missed the measured ones by 13% in the median and were mostly too high, most of all in the magnets Fe and FeSn, at 1.7 and 2.6 times the measured."}, "notes": ["BoltzTraP2 interpolated the bands from 561 irreducible k-points. The sums over the Fermi surface are at 300 K, without spin–orbit coupling. The plasma frequency is Drude's, unscreened. All electrons are taken to have one mean free path λ, which isn't calculated. Correlations that make electrons heavier are left out.", "These are the figures of the magnetic order that is given, and can change much with that order.", "The remaining notes are on the crystal's structure and ground state.", "r²SCAN can give a metal moments that are too large, or that the real one lacks, and can choose the wrong order."], "values": {"plasma_frequency_eV": 3.76, "rms_fermi_velocity_1e5_m_per_s": 3.31, "resistivity_times_mean_free_path_1e-16_ohm_m2": 12.6, "lowest_plasma_frequency_eV": 2.05, "highest_plasma_frequency_eV": 5.55, "resistivity_times_mean_free_path_along_best_axis_1e-16_ohm_m2": 6.09, "resistivity_times_mean_free_path_along_worst_axis_1e-16_ohm_m2": 40.5}, "structure": {"cell": {"a": 2.783, "b": 13.829, "c": 4.331}, "sites": [["V", "4c", 0, 0.1034, 0.25], ["Rh", "4c", 0, 0.443, 0.25], ["Pd", "4c", 0, 0.7715, 0.25]], "relaxed_in": "r²SCAN", "starting_structure": "a calculated one from the Alexandria database"}, "ground_state": {"method": "r²SCAN", "program": "dft", "energy_above_hull_meV_per_atom": 34, "magnetic_order": "antiferromagnetic"}, "notes_on_the_results": {"notes": ["The plasma frequency is 5.55 eV along a, 2.71 along c and 2.05 along b, with a root mean square of 3.76. On their own k-mesh, these sums have 0.68 states per eV and atom at the Fermi level.", "The resistivity times λ is 6.09 × 10⁻¹⁶ Ω m² along a, 20.2 along c and 40.5 along b, with a harmonic mean of 12.6."]}, "run_times": {"this_property": ["r²SCAN single point with band energies, 6 runs (12 atoms, 768 k-points, spin-polarised): from 31 s (bands at 281 k-points) to 63 s (bands at 320 k-points) on 16 vCPUs (AMD EPYC), summing to 4.3 min.", "BoltzTraP2, band interpolation and Boltzmann transport, 3 runs (12 atoms, 30 bands): from 9 s (100 irreducible k-points) to 15 s (561 irreducible k-points) on 4 vCPUs (AMD EPYC), summing to 35 s.", "Together these used 72 vCPU-minutes."]}}